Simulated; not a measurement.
{"material": "amorphous Si₈₄Ba₆B₅Y₅ oxynitride with 22% N", "nominal_atomic_percent": {"B": 1.85, "Ba": 2.22, "N": 13.86, "O": 49.14, "Si": 31.08, "Y": 1.85}, "how_its_cells_were_made": "The learned potential PET-MAD-S 1.6 cooled 6 melts of about 99 atoms (starting temperature 4300 to 4500 K) at 120 K/ps, with its pressure corrected to DFT's, to 45% of their starting temperature, and then to 300 K in a few ps. VASP, in r²SCAN+rVV10 without spin, then relaxed each glass's atoms and volume at 0 K. Springs kept the hot anions from pairing. So fast a quench leaves more disorder than a real glass has, and the composition may really crystallise or unmix.", "cell": "Number 4 of 6. One cell's values scatter about the glass's.", "atoms_in_the_cell": {"B": 1, "Ba": 3, "N": 13, "O": 48, "Si": 30, "Y": 2}, "structure": {"method": "A learned potential's quench, last relaxed in r²SCAN+rVV10 by our DFT code.", "cubic_cell_side_angstrom": 11.012, "positions_angstrom": {"B": [[0.67, 3.9, 8.03]], "Ba": [[9.88, 1.18, 5.89], [1.3, 4.79, 5.08], [5.75, 3.67, 6.19]], "N": [[0.38, 10.07, 4.64], [1.51, 4.93, 7.69], [8.23, 3.17, 7.68], [3.98, 10.79, 10.56], [8.99, 9.96, 10.79], [1.71, 6.93, 1.71], [0.17, 9.15, 0.39], [5.04, 2.01, 4.19], [4.16, 5.62, 1.31], [2.04, 9.3, 2.51], [2.95, 8.13, 10.91], [7.68, 3.24, 10.54], [7.63, 5.14, 1.2]], "O": [[6.87, 9.36, 9.32], [2.86, 1.61, 8.82], [5.42, 9.09, 1.17], [3.14, 2.15, 6.11], [4.76, 0.66, 1.9], [4.64, 7.82, 6.04], [9.14, 9.69, 2.47], [9.45, 5.55, 6.93], [5.91, 2.49, 8.65], [8.44, 10.45, 5.04], [7.98, 0.81, 9.08], [1.18, 8.71, 6.91], [2.33, 1.75, 0.53], [10.09, 7.86, 5.85], [6.08, 7.16, 8.1], [3.72, 7.44, 3.59], [8.46, 5.41, 9.29], [3.92, 4.14, 8.48], [2.68, 3.05, 3.57], [10.58, 3.07, 4.08], [7.06, 6.97, 10.5], [1.29, 7.47, 4.52], [3.94, 5.32, 5.3], [5.8, 4.88, 10.01], [8.63, 7.79, 8.2], [4.37, 2.64, 10.68], [4.29, 9.03, 8.47], [10.18, 5.03, 2.28], [0.25, 2.92, 1.4], [0.08, 0.8, 10.72], [0.7, 0.55, 2.33], [7.64, 7.17, 5.88], [6.26, 2.75, 1.97], [3.49, 6.67, 8.12], [7.07, 8.69, 3.6], [8.79, 2.77, 2.16], [6.58, 0.22, 0.14], [9.23, 7.39, 1.21], [5.95, 6.46, 4.05], [10.56, 3.99, 8.8], [2.43, 5.49, 10.25], [0.83, 2.63, 7.39], [1.53, 0.25, 7.02], [1.98, 9.88, 9.21], [10.66, 10.23, 8.62], [2.66, 0.45, 4.11], [7.1, 0.33, 2.99], [8.43, 6.43, 3.49]], "Si": [[2.76, 5.34, 8.64], [9.57, 8.99, 1.08], [7.23, 7.79, 9.07], [1.09, 9.97, 7.89], [4.62, 7.67, 7.66], [2.19, 7.74, 3.16], [2.89, 6.41, 0.51], [7.99, 10.09, 3.59], [10.58, 10.33, 10.27], [1.64, 8.55, 1.0], [9.01, 7.12, 6.77], [5.87, 1.35, 2.9], [7.37, 5.17, 10.45], [4.48, 6.72, 4.84], [1.41, 10.6, 3.46], [10.24, 3.41, 2.57], [3.4, 9.35, 9.79], [5.03, 3.57, 9.49], [8.93, 6.0, 2.0], [7.35, 7.27, 4.33], [9.16, 4.47, 8.15], [3.35, 1.34, 10.33], [7.62, 3.33, 1.2], [7.59, 10.59, 10.08], [5.2, 10.6, 0.75], [2.17, 1.7, 7.34], [0.45, 8.63, 5.41], [0.79, 1.46, 1.02], [3.37, 1.86, 4.45], [7.57, 2.4, 9.03]], "Y": [[5.77, 7.06, 1.59], [3.97, 3.48, 1.87]]}}, "density": {"method": "The volume that VASP's r²SCAN+rVV10 gave after the learned potential's quench.", "known_error": "It was 4% from the measured density (root mean square) in 45 oxide glasses and dense films.", "g_per_cm3": 2.98}, "thermal_conductivity": {"method": "Calculated by the harmonic theory of Allen and Feldman, in r²SCAN+rVV10 without spin, by our plane-wave PAW DFT code. That relaxed the cell's atoms again at its volume, to 0.003 eV/Å, and found its force constants by perturbation theory, at 500 eV and Γ. They were interpolated to 4×4×4 wavevectors, with the long-ranged forces of the Born charges. A mode's diffusivity sums its couplings to the others by the heat flux, and we gave that sum's delta function a Gaussian's standard deviation of 1.6 meV, which is four spacings of the lower half of the modes. The modes have Bose–Einstein statistics, and the structure is frozen at every temperature. Anharmonicity, the long free paths of sound waves, any electrons' heat and a film's interfaces are left out.", "known_error": "It usually reads low, and it failed its check on films. For about 55 bulk oxide glasses at room temperature, it gave a median 0.8 of the measured value, and 0.65 to 1.1 for eight in ten. About a quarter of those were measured as diffusivities, which we multiplied by our own heat capacities. For 19 oxide and nitride films the median was 0.8 too, but that range was 0.5 to 1.6, and it predicted the changes between one laboratory's films no better than assuming none. In–Zn and In–Ga–Zn oxides read 0.45 to 0.75, and no oxide of Hf or Zr could be checked. Other temperatures are nearly unchecked, and the cold values can be much lower still, as Si₃N₄'s was at 100 K.", "at_300_k_w_per_m_k": 0.894, "along_x_y_and_z_at_300_k_w_per_m_k": [0.904, 0.884, 0.893], "by_temperature_w_per_m_k": {"100 K": 0.419, "150 K": 0.598, "200 K": 0.727, "250 K": 0.822, "300 K": 0.894, "400 K": 0.993, "500 K": 1.06, "600 K": 1.1}}, "dielectric_response": {"method": "Perturbation theory in r²SCAN+rVV10 by our DFT code, on a shifted 2×2×2 mesh, with the ions' part from the harmonic modes at Γ. One soft mode can dominate that part in a cell.", "known_error": "These weren't themselves checked against measurements. In 356 oxide cells both constants were a median 2% above those of a method in VASP, whose static constant erred by about 25% against measured oxides. That one was 1.6 to 1.8 times too high for five of nine films with much La or Zr, and only 0.4 to 0.6 of the four highest measured constants, those of Nb₂O₅, SrTa₂O₆, LaLuO₃ and a bismuth borate.", "electronic_dielectric_constant": 2.73, "static_dielectric_constant": 6.88, "mean_born_charges_e": {"B": 2.1, "Ba": 2.62, "N": -2.13, "O": -1.79, "Si": 3.23, "Y": 3.52}}, "run_times": ["r²SCAN+rVV10 relaxation, perturbation theory with a field and Allen–Feldman sums in our DFT code (97 atoms): 462 s on 16 vCPUs (AMD EPYC)."]}